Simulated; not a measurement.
{"material": "amorphous Ta₅₄Si₂₅Zr₂₁ oxide", "nominal_atomic_percent": {"O": 69.42, "Si": 7.65, "Ta": 16.51, "Zr": 6.42}, "how_its_cells_were_made": "The learned potential PET-MAD-S 1.6 cooled 6 melts of about 99 atoms (starting temperature 4000 to 4500 K) at 88 to 98 K/ps, with its pressure corrected to DFT's, to 45% of their starting temperature, and then to 300 K in a few ps. VASP, in r²SCAN+rVV10 without spin, then relaxed each glass's atoms and volume at 0 K. Springs kept the hot anions from pairing. So fast a quench leaves more disorder than a real glass has, and the composition may really crystallise or unmix.", "cell": "Number 1 of 6. One cell's values scatter about the glass's.", "atoms_in_the_cell": {"O": 68, "Si": 8, "Ta": 16, "Zr": 6}, "structure": {"method": "A learned potential's quench, last relaxed in r²SCAN+rVV10 by our DFT code.", "cubic_cell_side_angstrom": 11.042, "positions_angstrom": {"O": [[2.76, 10.59, 4.26], [0.33, 10.04, 6.77], [8.79, 6.79, 6.69], [9.65, 9.45, 8.5], [11.0, 9.18, 3.71], [10.29, 1.79, 7.93], [5.82, 1.32, 9.8], [8.29, 2.14, 9.87], [5.16, 10.73, 2.3], [2.22, 2.35, 4.0], [6.95, 6.38, 9.42], [9.45, 5.68, 4.07], [7.71, 10.66, 10.59], [1.3, 2.8, 9.04], [7.36, 4.23, 3.65], [5.33, 3.68, 2.0], [6.97, 1.92, 7.27], [2.93, 1.32, 10.35], [9.2, 10.92, 2.21], [5.6, 6.13, 2.91], [1.31, 2.08, 6.42], [2.96, 5.59, 2.14], [3.93, 9.89, 11.02], [0.28, 6.29, 2.14], [7.35, 5.39, 1.21], [10.83, 3.11, 4.44], [5.68, 8.73, 6.36], [1.2, 5.53, 4.84], [3.69, 1.8, 1.77], [8.43, 4.0, 6.25], [9.17, 4.8, 9.03], [8.43, 1.41, 4.85], [2.52, 3.87, 0.15], [10.78, 9.0, 0.6], [4.91, 8.55, 3.93], [6.28, 4.01, 8.67], [0.47, 7.68, 5.95], [3.88, 7.96, 1.86], [0.11, 4.33, 7.27], [4.83, 2.92, 6.35], [10.88, 6.76, 8.24], [3.9, 6.72, 5.45], [7.01, 1.62, 1.08], [1.0, 3.96, 2.17], [9.1, 9.3, 5.73], [2.0, 7.18, 0.27], [6.24, 5.0, 5.7], [0.22, 5.27, 10.4], [5.74, 1.86, 3.98], [5.95, 7.93, 0.2], [0.28, 0.45, 4.64], [7.13, 9.98, 4.27], [2.31, 8.12, 3.74], [7.16, 7.34, 4.68], [2.42, 6.95, 7.75], [3.88, 3.26, 8.95], [9.29, 7.04, 10.35], [4.03, 8.76, 8.84], [4.18, 0.54, 7.97], [4.51, 5.89, 10.13], [4.92, 6.06, 7.61], [8.25, 8.44, 1.16], [2.08, 9.94, 1.76], [3.88, 4.64, 4.2], [2.81, 9.11, 6.29], [2.61, 4.64, 6.8], [10.27, 0.15, 10.33], [1.53, 10.41, 9.07]], "Si": [[0.91, 1.95, 4.83], [5.64, 5.52, 9.01], [7.24, 1.16, 10.57], [2.65, 2.86, 9.93], [6.42, 4.8, 2.45], [6.29, 8.72, 4.82], [0.54, 2.82, 7.62], [10.12, 5.99, 9.48]], "Ta": [[9.98, 8.32, 6.96], [10.81, 10.95, 8.62], [1.17, 5.96, 6.84], [7.98, 5.76, 5.32], [0.02, 4.83, 3.65], [4.33, 4.76, 6.06], [7.52, 6.95, 0.14], [9.18, 10.0, 0.63], [1.44, 5.45, 0.76], [3.9, 6.72, 3.46], [3.63, 9.73, 2.78], [3.34, 10.72, 9.5], [5.21, 2.13, 8.14], [5.48, 1.55, 2.19], [4.02, 8.0, 7.07], [1.29, 9.63, 5.07]], "Zr": [[3.05, 3.47, 2.61], [9.02, 10.7, 4.23], [4.04, 7.77, 10.82], [0.86, 8.38, 2.04], [7.02, 2.71, 5.28], [8.36, 3.25, 8.25]]}}, "density": {"method": "The volume that VASP's r²SCAN+rVV10 gave after the learned potential's quench.", "known_error": "It was 4% from the measured density (root mean square) in 45 oxide glasses and dense films.", "g_per_cm3": 5.87}, "thermal_conductivity": {"method": "Calculated by the harmonic theory of Allen and Feldman, in r²SCAN+rVV10 without spin, by our plane-wave PAW DFT code. That relaxed the cell's atoms again at its volume, to 0.003 eV/Å, and found its force constants by perturbation theory, at 500 eV and Γ. They were interpolated to 4×4×4 wavevectors, with the long-ranged forces of the Born charges. A mode's diffusivity sums its couplings to the others by the heat flux, and we gave that sum's delta function a Gaussian's standard deviation of 1.3 meV, which is four spacings of the lower half of the modes. The modes have Bose–Einstein statistics, and the structure is frozen at every temperature. Anharmonicity, the long free paths of sound waves, any electrons' heat and a film's interfaces are left out.", "known_error": "It usually reads low, and it failed its check on films. For about 55 bulk oxide glasses at room temperature, it gave a median 0.8 of the measured value, and 0.65 to 1.1 for eight in ten. About a quarter of those were measured as diffusivities, which we multiplied by our own heat capacities. For 19 oxide and nitride films the median was 0.8 too, but that range was 0.5 to 1.6, and it predicted the changes between one laboratory's films no better than assuming none. In–Zn and In–Ga–Zn oxides read 0.45 to 0.75, and no oxide of Hf or Zr could be checked. Other temperatures are nearly unchecked, and the cold values can be much lower still, as Si₃N₄'s was at 100 K.", "at_300_k_w_per_m_k": 0.642, "along_x_y_and_z_at_300_k_w_per_m_k": [0.648, 0.662, 0.614], "by_temperature_w_per_m_k": {"100 K": 0.325, "150 K": 0.44, "200 K": 0.526, "250 K": 0.591, "300 K": 0.642, "400 K": 0.711, "500 K": 0.753, "600 K": 0.78}}, "dielectric_response": {"method": "Perturbation theory in r²SCAN+rVV10 by our DFT code, on a shifted 2×2×2 mesh, with the ions' part from the harmonic modes at Γ. One soft mode can dominate that part in a cell.", "known_error": "These weren't themselves checked against measurements. In 356 oxide cells both constants were a median 2% above those of a method in VASP, whose static constant erred by about 25% against measured oxides. That one was 1.6 to 1.8 times too high for five of nine films with much La or Zr, and only 0.4 to 0.6 of the four highest measured constants, those of Nb₂O₅, SrTa₂O₆, LaLuO₃ and a bismuth borate.", "electronic_dielectric_constant": 3.73, "static_dielectric_constant": 14.3, "mean_born_charges_e": {"O": -2.27, "Si": 3.9, "Ta": 5.73, "Zr": 5.19}}, "run_times": ["r²SCAN+rVV10 relaxation, perturbation theory with a field and Allen–Feldman sums in our DFT code (98 atoms): 592 s on 16 vCPUs (AMD EPYC)."]}